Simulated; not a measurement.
{"formula": "CaCo(AsO4)F", "space_group": "C2/c", "property": "band gap and magnetic moments under pressure", "method": {"name": "r²SCAN+U (U = 2.3 eV on Co), from cells of slightly less and more volume with the shape and atoms relaxed, at 0 K", "program": "dft", "known_error": "In our tests of r²SCAN on nine mostly stiff crystals without moments, the gap's dE/d ln V was on average 1.0 eV from the measured one and its dE/dP 7 meV per GPa, though a soft crystal's error per GPa can be many times that, and those tests say nothing of a magnet's slopes."}, "notes": ["The remaining notes are on the crystal's structure and ground state.", "In our tests on oxides, the gap in r²SCAN with a U missed measured ones by 0.5 eV on average, and was about as often too wide as too narrow.", "r²SCAN+U can choose the wrong magnetic order, or give one to a crystal that really has none."], "caution": "Some of these results are doubtful; see the notes after them.", "values": {"gap_slope_with_pressure_meV_per_GPa": 11.8, "gap_slope_with_log_volume_eV": -1.06, "least_direct_gap_slope_with_log_volume_eV": -1.12, "log_moment_slope_with_log_volume": 0.02, "hydrostatic_bulk_modulus_GPa": 89.9}, "structure": {"cell": {"a": 6.726, "b": 9.038, "c": 7.147, "beta": 114.42}, "sites": [["Ca", "4e", 0, 0.3366, 0.25], ["Co", "4a", 0, 0, 0], ["As", "4e", 0, 0.6808, 0.25], ["O", "8f", 0.116, 0.2157, 0.6241], ["O", "8f", 0.1771, 0.4367, 0.9254], ["F", "4e", 0, 0.0918, 0.25]], "relaxed_in": "r²SCAN+U (U = 2.3 eV on Co)", "starting_structure": "a calculated one from the Open Quantum Materials Database"}, "ground_state": {"method": "r²SCAN+U", "program": "dft", "energy_above_hull_meV_per_atom": 0, "band_gap_eV": 3.53, "magnetic_order": "antiferromagnetic"}, "notes_on_the_results": {"notes": ["With 2% less and more volume (steps of 0.02 in ln V), and the shape and atoms relaxed, in the same magnetic order, the pressure changes by +1.88 and −1.72 GPa, which is a bulk modulus of 89.9 GPa. Each 1% of volume changes a by 0.35%, b by 0.15% and c by 0.52%, and the angles too.", "The r²SCAN+U gap changes by +21 meV when squeezed and by −21 meV when stretched, so dE/d ln V is −1.06 eV and dE/dP is 11.8 meV per GPa.", "The least direct gap changes by +23 meV when squeezed and by −21 meV when stretched, so its dE/d ln V is −1.12 eV and its dE/dP is 12.4 meV per GPa.", "The integral of the spin density's size, which is 0.37 μB per atom, changes by −0.04% when squeezed and by +0.03% when stretched, so d ln m/d ln V is 0.02.", "Its elastic constants didn't settle whether the structure is mechanically stable, and these results are for it with its symmetry kept."]}, "run_times": {"this_property": ["r²SCAN+U relaxation in a fixed cell, 7 runs (32 atoms, 100 k-points, spin-polarised): from 28 s (1 step) to 3.3 min (5 steps) on 16 vCPUs, summing to 13 min.", "r²SCAN+U single point with band energies, 3 runs (32 atoms, 100 k-points, bands at 34 k-points, spin-polarised): 31 to 36 s each on 16 vCPUs (AMD EPYC), summing to 1.7 min.", "Together these used 3.9 vCPU-hours."]}}